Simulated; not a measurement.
{"formula": "Mg3Se2S", "space_group": "Cc", "property": "Seebeck coefficient against doping and temperature", "of": {"carriers": "electrons"}, "method": {"name": "Boltzmann equation at a constant relaxation time, on r²SCAN's bands with spin–orbit coupling and without rVV10", "program": "The DFT code and BoltzTraP2 26.3.1"}, "notes": ["BoltzTraP2 interpolated the bands from 197 k-points that symmetry leaves distinct, and misses further points near the edges by about 1 meV.", "Each mass is that of one parabolic band with as many electrons and the same conductivity or Seebeck coefficient.", "The values without an axis are for grains of all orientations side by side. In so low a symmetry the axes are the conductivity's principal ones, which are found anew at each doping and temperature.", "While one sign of carrier conducts, the coefficient depends on how the relaxation time changes with energy, and not on its length. The second set of values has scattering in proportion to the density of states, which in doped crystals missed measurements by more, nearly always falling short, and sometimes had the wrong sign.", "Doping only moves the Fermi level in the static crystal's bands, which is crude at 10²¹ per cm³. Phonon drag and polarons are left out, and whether the crystal can be so doped or so heated isn't calculated.", "The remaining notes are on the crystal's structure and ground state.", "The gap in r²SCAN+rVV10 is typically 20 to 30% too narrow, by our tests."], "caution": "Some of these results are doubtful; see the notes after them.", "structure": {"cell": {"a": 7.143, "b": 12.379, "c": 7.138, "beta": 109.4}, "sites": [["Mg", "4a", 0, 0.0774, 0], ["Mg", "4a", 0.0032, 0.2436, 0.5133], ["Mg", "4a", 0.0176, 0.4162, 0.0138], ["Se", "4a", 0.3811, 0.0839, 0.1337], ["Se", "4a", 0.3824, 0.2525, 0.6336], ["S", "4a", 0.3818, 0.4186, 0.1342]], "relaxed_in": "r²SCAN+rVV10", "starting_structure": "a calculated one from the Alexandria database"}, "values": {"net_doping_per_cm3": [1e+18, 1e+19, 1e+20, 1e+21], "seebeck_coefficient_microvolt_per_K": {"300 K": [-309, -132, -37, null], "600 K": [-401, -212, -88, null], "900 K": [-470, -278, -143, null]}, "seebeck_coefficient_with_scattering_by_density_of_states_microvolt_per_K": {"300 K": [-260, -96, -8, null], "600 K": [-347, -162, -16, null], "900 K": [-398, -205, -40, null]}, "seebeck_coefficient_by_axis_microvolt_per_K": {"best conducting": {"300 K": [-309, -132, -37, null], "600 K": [-401, -211, -91, null], "900 K": [-471, -280, -146, null]}, "second": {"300 K": [-309, -132, -36, null], "600 K": [-401, -212, -87, null], "900 K": [-469, -278, -142, null]}, "third": {"300 K": [-309, -133, -37, null], "600 K": [-400, -211, -87, null], "900 K": [-469, -278, -141, null]}}, "conductivity_over_relaxation_time_1e18_per_ohm_m_s": {"300 K": [0.12, 1.1, 9.9, null], "600 K": [0.11, 1.1, 9.6, null], "900 K": [0.11, 1.0, 9.2, null]}, "conductivity_over_relaxation_time_by_axis_1e18_per_ohm_m_s": {"best conducting": {"300 K": [0.12, 1.1, 9.9, null], "600 K": [0.11, 1.1, 9.6, null], "900 K": [0.11, 1.0, 9.3, null]}, "second": {"300 K": [0.12, 1.1, 9.9, null], "600 K": [0.11, 1.1, 9.6, null], "900 K": [0.11, 1.0, 9.1, null]}, "third": {"300 K": [0.12, 1.1, 9.8, null], "600 K": [0.11, 1.1, 9.5, null], "900 K": [0.1, 1.0, 9.1, null]}}, "fermi_level_above_the_conduction_band_bottom_eV": {"300 K": [-0.02, 0.06, 0.3, null], "600 K": [-0.11, 0.03, 0.28, null], "900 K": [-0.22, -0.03, 0.24, null]}, "conductivity_mass_in_electron_masses": {"300 K": [0.24, 0.25, 0.28, null], "600 K": [0.25, 0.26, 0.29, null], "900 K": [0.27, 0.27, 0.31, null]}, "seebeck_mass_in_electron_masses": {"300 K": [0.24, 0.24, 0.27, null], "600 K": [0.24, 0.25, 0.34, null], "900 K": [0.28, 0.29, 0.41, null]}, "highest_power_factor_over_relaxation_time_1e10_W_per_m_K2_s": {"300 K": 6.4, "600 K": 22, "900 K": 40}, "doping_at_that_power_factor_per_cm3": {"300 K": 4e+20, "600 K": 4e+20, "900 K": 5e+20}, "seebeck_coefficient_at_that_power_factor_microvolt_per_K": {"300 K": -46, "600 K": -81, "900 K": -106}, "with_a_coefficient_of_at_least_100_microvolt_per_K": {"highest_power_factor_over_relaxation_time_1e10_W_per_m_K2_s": {"300 K": 2.0, "600 K": 6.2}, "doping_at_that_power_factor_per_cm3": {"300 K": 1e+19, "600 K": 6e+19}, "seebeck_coefficient_at_that_power_factor_microvolt_per_K": {"300 K": -130, "600 K": -100}}, "gap_of_these_bands_eV": 3.45}, "ground_state": {"method": "r²SCAN+rVV10", "program": "dft", "energy_above_hull_meV_per_atom": 39, "magnetic_order": "none"}, "notes_on_the_results": {"notes": ["The bands have a gap of 3.45 eV, against a gap of 3.54 eV without spin–orbit coupling.", "Within 0.3 eV of their bottom, the conduction bands have minima at Γ (one valley).", "A null Seebeck coefficient at one doping is where the Fermi level would lie over 0.5 eV beyond the gap, which wasn't calculated.", "The highest power factor is sought among the dopings of 10¹⁷ to 10²¹ per cm³ that give the coefficient the carriers' own sign, and leave the Fermi level within 0.5 eV of the gap. At 300, 600 and 900 K it is still rising at one of those limits. At 300 and 600 K its coefficient is under 100 μV/K in size, so the carriers' own conduction of heat would leave a poor thermoelectric."], "on_the_method": {"known_error": "In our only tests with gaps over 1 eV in r²SCAN, on three oxides and TiCoSb, whose gaps reach 2.2 eV, it fell short of all 14 measured coefficients, typically by a third."}}, "run_times": {"this_property": ["r²SCAN single point (12 atoms, 36 k-points): 11 s on 4 vCPUs (Intel Xeon Platinum 8488C).", "r²SCAN single point (12 atoms, 135 k-points): 3 s on one H100 GPU.", "r²SCAN single point with band energies, 2 runs (12 atoms, 36 k-points): 11 s (bands at 13 k-points) and 34 s (bands at 78 k-points) on 4 vCPUs.", "r²SCAN+SOC single point with band energies, 3 runs (12 atoms, 36 k-points): from 30 s (bands at 42 k-points) to 74 s (bands at 137 k-points) on 16 vCPUs (AMD EPYC), summing to 2.4 min.", "BoltzTraP2, band interpolation and Boltzmann transport (12 atoms, 24 bands, 197 irreducible k-points): 7 s on 4 vCPUs (Intel Xeon).", "BoltzTraP2, band interpolation and search for valleys (12 atoms, 24 bands, 197 irreducible k-points): 4 s on 4 vCPUs (Intel Xeon).", "Together these used 42 vCPU-minutes and 3 s of an H100."]}}